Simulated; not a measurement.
{"formula": "MnNiSi2", "space_group": "Cm", "property": "altermagnetism and spin splitting", "method": {"name": "r²SCAN", "program": "dft", "known_error": "Its classing of a given order agreed with a second analysis for all 137 antiferromagnets in our tests, so it is as sure as the calculated order and structure."}, "notes": ["The remaining notes are on the crystal's structure and ground state.", "r²SCAN can give a metal moments that are too large, or that the real one lacks, and can choose the wrong order."], "caution": "The crystal's structure or ground state is in some doubt; see the notes after the results.", "structure": {"cell": {"a": 8.413, "b": 2.759, "c": 3.962, "beta": 105.77}, "sites": [["Mn", "2a", 0, 0, 0], ["Ni", "2a", 0.2324, 0, 0.6094], ["Si", "2a", 0.4916, 0, 0.4869], ["Si", "2a", 0.739, 0, 0.1112]], "relaxed_in": "r²SCAN", "starting_structure": "a calculated one from the Alexandria database"}, "values": {"is_altermagnet": false, "largest_spin_moment_within_a_sphere_μB": 1.12}, "ground_state": {"method": "r²SCAN", "program": "dft", "energy_above_hull_meV_per_atom": 107, "magnetic_order": "antiferromagnetic"}, "notes_on_the_results": {"notes": ["In the calculated order, spins are parallel out to 2.76 Å, and opposed in all of the Mn–Mn pairs at 3.96 Å and in none at 4.43 Å. The real crystal's pattern can be another.", "It isn't an altermagnet, since a translation takes one spin's atoms to the other's, which makes the two spins' bands the same at every k-point. None of the orders that were searched is one.", "The remaining notes are on the crystal's structure and ground state.", "Another structure of this formula, one from the Materials Project in space group P2_1, lies 78 meV per atom below the crystal."]}}